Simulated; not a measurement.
{"material": "amorphous SiO₂/largely crystalline HfO₂ with an oxide layer of 75% Pb and 25% Th", "family": "dipole layers between amorphous silica and largely crystalline hafnia", "design": {"dopant": "Pb", "codopant": "Th", "share": 25}, "added_cations_1e14_per_cm2": {"Pb": 5.44, "Th": 1.81}, "method": "Learned potentials made this structure. NEP89 quenched the two films, and PET-MAD relaxed them, and then, with every mass set to 25 u, melted the middle of the stack at 5000 K, held it at 3200 K for 4.5 ps, cooled it to 1400 K in 9 ps and then to 100 K, and relaxed it. r²SCAN at 500 eV (PAW, Γ point, dipole correction) then relaxed it for up to 12 steps, towards 0.12 eV/Å. Atoms tagged 0 stayed where the potentials put them, and those tagged 2 moved as one body. The undoped stacks' and crystalline oxides' values were calculated beforehand in the DFT code, with the same PAW files. A threshold shift is the vacuum step of a blank, which is the same stack with a layer of HfO₂, less this stack's.", "check_against_measurements": "This method missed its check: for six elements, differences between mean shifts were 0.32 V off, where 0.25 was allowed and predicting no change gives 0.44. That supports a large change's direction, and not its size. The other quantities are unchecked. No measured shift was compared for Pb. No measured shift was compared for Th.", "limits": "There is no silicon channel, gate metal or fixed charge, and the layer was put at the interface by hand. The potentials have no explicit long-range electrostatics. PET-MAD's energies favour large dipoles more than r²SCAN's do, so it probably exaggerates differences between layers. The slab's free faces can set its gap. The melt's height is fixed by an assumed volume for each oxide, which the added thickness mostly repeats.", "note": "This is one small glass. Its step scatters from glass to glass by 0.6 to 1.2 V, depending on the layer, so only the mean of many is a prediction. A state's shares are as the DFT code divides it among the atoms, and another division would give other shares.", "zero_of_the_shifts": "The blank only adds HfO₂ to HfO₂, which should shift nothing, yet its vacuum step lies 0.26 ± 0.05 V from that of the stack with no layer, for an unknown cause. So the zero of these shifts is unsure by about that much, and those from the blank were mostly more negative than the measured ones.", "threshold_shift_of_all_cells_V": {"mean": -0.705, "standard_error": 0.078, "cells": 128, "mean_from_the_stack_with_no_layer": -0.44}, "r2SCAN": {"vacuum_step_hafnia_less_silica_eV": -1.208, "slab_gap_eV": 4.004, "highest_filled_state_shares": {"O": 0.74, "Si": 0.02, "Hf": 0.01, "Pb": 0.22, "Th": 0.01}, "lowest_empty_state_shares": {"O": 0.45, "Si": 0.02, "Hf": 0.04, "Pb": 0.39, "Th": 0.11}, "threshold_shift_V": 0.192, "largest_force_left_eV_per_angstrom": 0.074, "dopants": {"Pb": {"effective_coordination_number": 3.49, "oxygen_bond_angstrom": 2.358, "share_of_its_oxygens_on_Si": 0.61, "share_of_its_oxygens_on_Hf": 0.44}, "Th": {"effective_coordination_number": 5.02, "oxygen_bond_angstrom": 2.283, "share_of_its_oxygens_on_Si": 0.55, "share_of_its_oxygens_on_Hf": 0.45}}, "Si_O_Si_bridges": 41, "oxygens_on_one_Si": 14, "O_O_bonds": 0}, "structure_from_the_learned_potentials": {"cell_angstrom": [10.5, 10.5, 30.0], "elements": "O Si O O O Si Si Si Si O O Si O O O O Si O O O O O O Si O Si O O O O O Si O O O O Si O O Si O O Si O Si Si O O O Si Si Si Si O Si Si O Si O O O Si Si O O O O O O O O O O Hf O O O Hf Hf Hf O O O Hf O O O O Hf Hf Hf Hf O Hf Hf O O O O O Hf Hf O O O Hf Hf Hf O O O O O O O Hf O O O O O O O Hf O O Hf Hf Hf O O Hf O O O O Hf O O O O O O Hf Pb Th O Pb O Pb O Pb O O Pb Pb O Th O O O O", "tags": "100111011111110000011000110101110111101010111000010100011101000001110001222211122121211111112122112221212221222211121112211212122111221122112212111111111111111111", "positions_angstrom": [[4.551, 10.498, 12.164], [4.524, 10.298, 5.978], [1.972, 4.996, 6.524], [3.169, 0.16, 9.704], [1.098, 4.099, 9.662], [6.784, 1.569, 17.123], [3.104, 3.962, 7.095], [8.687, 5.203, 11.89], [5.206, 9.167, 11.477], [9.577, 6.126, 10.825], [3.964, 4.25, 14.603], [10.248, 0.792, 12.603], [0.094, 1.981, 13.699], [7.485, 4.491, 10.934], [4.598, 0.019, 7.616], [3.506, 0.895, 5.315], [0.924, 6.164, 6.99], [7.426, 4.479, 6.372], [9.435, 8.549, 8.688], [7.732, 5.884, 12.991], [6.828, 9.304, 11.77], [1.912, 10.171, 6.92], [0.801, 6.593, 8.559], [9.848, 1.529, 6.323], [10.071, 7.391, 13.662], [2.627, 5.174, 14.511], [3.828, 8.836, 5.754], [6.525, 1.286, 11.052], [4.62, 3.964, 6.428], [5.808, 2.972, 17.038], [2.744, 6.221, 10.509], [9.05, 7.47, 9.979], [3.237, 8.404, 8.273], [5.488, 2.257, 13.332], [2.451, 6.167, 15.747], [1.844, 3.246, 12.178], [0.083, 8.38, 12.518], [7.57, 10.186, 7.572], [2.891, 6.054, 13.12], [2.565, 8.672, 6.799], [8.631, 0.653, 12.478], [9.697, 3.078, 6.729], [5.178, 1.509, 11.926], [1.583, 8.057, 11.953], [2.853, 7.086, 11.879], [2.15, 1.126, 6.198], [9.974, 0.565, 7.636], [9.91, 5.659, 6.606], [6.497, 2.114, 6.959], [1.94, 5.405, 9.36], [7.138, 0.727, 6.388], [7.675, 0.175, 11.278], [8.919, 4.444, 7.078], [8.658, 4.427, 8.696], [4.135, 9.626, 8.901], [7.347, 5.021, 9.401], [5.275, 9.064, 9.86], [0.598, 3.472, 13.143], [6.092, 4.233, 8.574], [0.455, 1.086, 11.198], [2.488, 2.455, 7.094], [8.942, 10.105, 8.454], [6.124, 3.7, 7.03], [1.508, 7.546, 6.316], [8.492, 1.073, 5.543], [4.301, 7.894, 11.973], [8.506, 0.151, 9.904], [7.607, 6.705, 9.44], [3.309, 4.565, 8.56], [6.03, 0.002, 5.442], [0.724, 1.404, 5.466], [4.228, 2.523, 11.108], [3.55, 2.731, 22.867], [5.3, 3.848, 23.148], [0.053, 5.258, 22.666], [5.293, 5.219, 24.617], [5.194, 6.532, 20.448], [6.98, 0.209, 20.527], [7.111, 5.391, 20.587], [7.052, 1.265, 24.258], [7.05, 0.008, 22.676], [8.629, 1.433, 20.429], [1.798, 10.468, 24.63], [5.186, 2.721, 19.381], [7.047, 7.982, 22.858], [5.321, 9.33, 20.995], [1.737, 9.367, 20.947], [9.487, 8.497, 11.248], [1.57, 8.278, 19.092], [3.524, 0.121, 20.525], [0.144, 5.458, 20.494], [1.892, 2.666, 18.935], [3.538, 5.259, 22.666], [8.999, 3.055, 18.912], [8.803, 3.846, 23.151], [8.796, 5.221, 24.618], [5.275, 1.371, 20.9], [6.459, 1.205, 18.715], [8.805, 10.469, 24.628], [5.3, 10.469, 24.631], [5.297, 9.099, 23.158], [3.521, 5.286, 20.595], [3.547, 0.007, 22.674], [3.595, 9.042, 19.122], [0.052, 2.732, 22.869], [3.543, 6.51, 24.252], [1.8, 3.849, 23.154], [10.449, 0.371, 20.523], [0.051, 0.009, 22.67], [0.046, 7.983, 22.862], [5.304, 2.412, 24.677], [1.792, 7.662, 24.681], [8.887, 4.146, 20.837], [5.286, 4.07, 21.047], [8.025, 6.584, 15.964], [3.551, 1.262, 24.258], [7.106, 9.195, 19.075], [2.04, 6.581, 20.17], [1.763, 2.301, 17.013], [1.802, 2.411, 24.685], [5.298, 7.659, 24.68], [8.832, 6.643, 20.94], [8.381, 1.88, 17.22], [7.045, 6.512, 24.247], [1.769, 1.354, 20.598], [7.042, 5.258, 22.662], [5.403, 8.056, 19.173], [8.798, 9.1, 23.154], [0.052, 1.26, 24.258], [0.296, 4.126, 18.996], [3.585, 4.049, 19.003], [8.788, 8.052, 19.531], [7.054, 2.732, 22.864], [8.793, 7.661, 24.678], [10.386, 6.887, 18.895], [1.803, 4.163, 21.062], [1.796, 9.1, 23.155], [3.545, 7.982, 22.867], [10.341, 9.44, 19.073], [1.172, 4.376, 14.394], [1.796, 5.22, 24.628], [8.801, 2.412, 24.684], [8.759, 9.41, 21.066], [0.046, 6.513, 24.251], [4.309, 1.856, 15.353], [6.707, 5.326, 17.055], [8.74, 4.489, 17.438], [3.479, 8.09, 15.957], [3.632, 1.448, 18.936], [10.305, 5.926, 16.457], [6.186, 0.606, 16.028], [7.9, 7.805, 14.08], [0.02, 1.614, 18.811], [5.043, 7.072, 17.45], [5.115, 4.409, 12.57], [0.144, 0.898, 16.546], [9.754, 4.154, 12.52], [2.137, 2.115, 10.229], [1.74, 8.477, 17.182], [7.27, 6.661, 18.93], [6.928, 3.959, 19.143], [0.232, 9.866, 13.202]]}, "structure_after_r2SCAN": {"cell_angstrom": [10.5, 10.5, 30.0], "elements": "O Si O O O Si Si Si Si O O Si O O O O Si O O O O O O Si O Si O O O O O Si O O O O Si O O Si O O Si O Si Si O O O Si Si Si Si O Si Si O Si O O O Si Si O O O O O O O O O O Hf O O O Hf Hf Hf O O O Hf O O O O Hf Hf Hf Hf O Hf Hf O O O O O Hf Hf O O O Hf Hf Hf O O O O O O O Hf O O O O O O O Hf O O Hf Hf Hf O O Hf O O O O Hf O O O O O O Hf Pb Th O Pb O Pb O Pb O O Pb Pb O Th O O O O", "tags": "100111011111110000011000110101110111101010111000010100011101000001110001222211122121211111112122112221212221222211121112211212122111221122112212111111111111111111", "positions_angstrom": [[4.562, 10.444, 12.154], [4.524, 10.298, 5.978], [1.972, 4.996, 6.524], [3.17, 0.139, 9.713], [1.067, 4.084, 9.594], [6.623, 1.65, 16.975], [3.104, 3.962, 7.095], [8.679, 5.221, 11.863], [5.22, 9.124, 11.448], [9.58, 6.12, 10.793], [3.882, 4.198, 14.496], [10.231, 0.792, 12.552], [0.075, 1.982, 13.64], [7.459, 4.521, 10.928], [4.598, 0.019, 7.616], [3.506, 0.895, 5.315], [0.924, 6.164, 6.99], [7.426, 4.479, 6.372], [9.435, 8.549, 8.688], [7.788, 5.946, 12.977], [6.843, 9.269, 11.729], [1.912, 10.171, 6.92], [0.801, 6.593, 8.559], [9.848, 1.529, 6.323], [10.163, 7.406, 13.64], [2.57, 5.15, 14.478], [3.828, 8.836, 5.754], [6.508, 1.256, 11.033], [4.62, 3.964, 6.428], [5.642, 3.037, 16.869], [2.726, 6.164, 10.52], [9.054, 7.47, 9.966], [3.237, 8.404, 8.273], [5.437, 2.239, 13.29], [2.445, 6.079, 15.763], [1.826, 3.252, 12.124], [0.135, 8.392, 12.478], [7.57, 10.186, 7.572], [2.841, 6.096, 13.133], [2.565, 8.672, 6.799], [8.613, 0.624, 12.472], [9.697, 3.078, 6.729], [5.157, 1.46, 11.901], [1.625, 8.098, 11.882], [2.858, 7.077, 11.856], [2.15, 1.126, 6.198], [9.974, 0.565, 7.636], [9.91, 5.659, 6.606], [6.497, 2.114, 6.959], [1.923, 5.39, 9.346], [7.138, 0.727, 6.388], [7.664, 0.155, 11.261], [8.919, 4.444, 7.078], [8.658, 4.427, 8.696], [4.135, 9.626, 8.901], [7.344, 5.031, 9.391], [5.292, 9.05, 9.83], [0.568, 3.472, 13.081], [6.092, 4.233, 8.574], [0.403, 1.097, 11.135], [2.488, 2.455, 7.094], [8.942, 10.105, 8.454], [6.124, 3.7, 7.03], [1.508, 7.546, 6.316], [8.492, 1.073, 5.543], [4.327, 7.841, 11.928], [8.511, 0.153, 9.899], [7.612, 6.715, 9.421], [3.309, 4.565, 8.56], [6.03, 0.002, 5.442], [0.724, 1.404, 5.466], [4.2, 2.468, 11.069], [3.349, 2.857, 22.701], [5.099, 3.974, 22.982], [-0.148, 5.384, 22.5], [5.092, 5.345, 24.451], [4.979, 6.637, 20.247], [6.791, 0.32, 20.364], [6.901, 5.506, 20.421], [6.852, 1.391, 24.092], [6.85, 0.134, 22.51], [8.445, 1.538, 20.276], [1.598, 10.594, 24.464], [4.995, 2.832, 19.205], [6.846, 8.108, 22.693], [5.129, 9.443, 20.824], [1.541, 9.48, 20.785], [9.511, 8.49, 11.235], [1.38, 8.364, 18.932], [3.335, 0.231, 20.347], [-0.052, 5.553, 20.333], [1.708, 2.749, 18.731], [3.337, 5.385, 22.501], [8.816, 3.147, 18.756], [8.603, 3.972, 22.985], [8.596, 5.347, 24.452], [5.077, 1.489, 20.727], [6.304, 1.326, 18.574], [8.604, 10.595, 24.462], [5.1, 10.595, 24.465], [5.097, 9.225, 22.992], [3.318, 5.382, 20.43], [3.346, 0.133, 22.508], [3.395, 9.15, 18.95], [-0.148, 2.858, 22.703], [3.343, 6.636, 24.086], [1.6, 3.975, 22.989], [10.265, 0.467, 20.353], [-0.149, 0.135, 22.504], [-0.155, 8.109, 22.696], [5.103, 2.538, 24.512], [1.592, 7.788, 24.516], [8.688, 4.26, 20.659], [5.089, 4.183, 20.876], [7.967, 6.758, 15.916], [3.35, 1.388, 24.092], [6.918, 9.305, 18.916], [1.844, 6.682, 20.008], [1.55, 2.362, 16.826], [1.602, 2.537, 24.519], [5.097, 7.785, 24.514], [8.622, 6.76, 20.788], [8.217, 1.965, 17.057], [6.844, 6.638, 24.081], [1.586, 1.46, 20.407], [6.842, 5.384, 22.496], [5.212, 8.173, 18.993], [8.597, 9.226, 22.988], [-0.149, 1.386, 24.092], [0.115, 4.218, 18.832], [3.374, 4.142, 18.843], [8.594, 8.154, 19.37], [6.853, 2.859, 22.698], [8.593, 7.788, 24.513], [10.188, 6.971, 18.753], [1.6, 4.283, 20.91], [1.595, 9.226, 22.989], [3.345, 8.108, 22.702], [10.162, 9.537, 18.896], [1.112, 4.386, 14.326], [1.596, 5.346, 24.463], [8.6, 2.538, 24.519], [8.573, 9.522, 20.897], [-0.155, 6.64, 24.086], [4.154, 1.844, 15.243], [6.583, 5.446, 16.9], [8.565, 4.564, 17.267], [3.294, 8.104, 15.779], [3.456, 1.54, 18.744], [10.217, 5.998, 16.378], [6.035, 0.64, 15.916], [7.982, 7.901, 14.0], [-0.174, 1.707, 18.649], [4.912, 7.22, 17.252], [4.98, 4.351, 12.456], [-0.073, 0.953, 16.389], [9.718, 4.125, 12.454], [2.104, 2.107, 10.194], [1.549, 8.436, 17.019], [7.073, 6.766, 18.777], [6.726, 4.085, 18.968], [0.266, 9.886, 13.147]]}, "run_times": ["melt and quench of 2 cells with the learned potential PET-MAD, 64 runs (162 atoms): 2,107 to 6,017 s each on 4 vCPUs (AMD EPYC, Intel Xeon).", "r²SCAN relaxation, 128 runs (162 atoms): 150 to 1,161 s each on 16 vCPUs (AMD EPYC, Intel Xeon).", "HSE06 single point, 4 runs (162 atoms): 513 to 1,019 s each on 16 vCPUs (AMD EPYC, Intel Xeon)."]}